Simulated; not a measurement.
{"formula": "C4H3BrO4", "space_group": "P-1", "property": "band gap", "method": {"name": "HSE06, without phonons or spin–orbit coupling, but for the values that name the coupling", "program": "dft", "known_error": ""}, "notes": ["HSE06's band edges were sought on its k-mesh, at points where the ground state's bands lie at or near their edges, and where its own levels pointed to a narrower gap. So a place that symmetry doesn't fix is usually taken from those bands, and is only rough.", "Coordinates of k are in the reciprocal axes of the conventional cell."], "structure": {"cell": {"a": 7.686, "b": 8.119, "c": 10.082, "alpha": 69.68, "beta": 69.28, "gamma": 77.23}, "sites": [["C", "2i", 0.0066, 0.1631, 0.1383], ["C", "2i", 0.1154, 0.808, 0.9572], ["C", "2i", 0.1527, 0.2557, 0.0897], ["C", "2i", 0.2808, 0.2474, 0.1708], ["C", "2i", 0.3524, 0.7423, 0.2433], ["C", "2i", 0.3488, 0.675, 0.5074], ["C", "2i", 0.42, 0.7472, 0.3607], ["C", "2i", 0.4337, 0.6989, 0.6119], ["H", "2i", 0.1663, 0.654, 0.1359], ["H", "2i", 0.1776, 0.3509, 0.9802], ["H", "2i", 0.3491, 0.8777, 0.0454], ["H", "2i", 0.3776, 0.1811, 0.3856], ["H", "2i", 0.4879, 0.3592, 0.1515], ["H", "2i", 0.4644, 0.175, 0.6769], ["O", "2i", 0.0896, 0.6639, 0.0685], ["O", "2i", 0.2261, 0.9115, 0.9314], ["O", "2i", 0.2677, 0.1541, 0.2988], ["O", "2i", 0.2563, 0.6316, 0.2561], ["O", "2i", 0.41, 0.3559, 0.0912], ["O", "2i", 0.3848, 0.6249, 0.7461], ["O", "2i", 0.4086, 0.8717, 0.1213], ["O", "2i", 0.4363, 0.1953, 0.4569], ["Br", "2i", 0.0639, 0.0106, 0.6793], ["Br", "2i", 0.143, 0.5456, 0.598]], "relaxed_in": "r²SCAN+rVV10", "starting_structure": "a measured one from the Crystallography Open Database"}, "values": {"band_gap_eV": 3.85, "gap_type": "indirect, but nearly direct", "valence_top_at": "zone-boundary point k = (0, 0.5, 0)", "conduction_bottom_at": "near k = (0.27, −0.36, 0.37)", "least_direct_gap_eV": 3.87, "least_direct_gap_at": "zone-boundary point k = (0, 0.5, 0)", "band_gap_with_spin_orbit_eV": 3.82}, "ground_state": {"method": "r²SCAN+rVV10", "program": "dft", "energy_above_hull_meV_per_atom": 200, "band_gap_eV": 2.99, "magnetic_order": "none"}, "notes_on_the_results": {"notes": ["At their nearest, the two edges' k-points lie 0.28 Å⁻¹ apart.", "The gap with spin–orbit coupling is HSE06's, less the 0.03 eV that the coupling takes from the gap in r²SCAN on this structure.", "The remaining notes are on the crystal's structure and ground state.", "Its volume ends 7% smaller than in the measured structure from which it began. The calculation leaves out thermal and zero-point expansion."]}, "run_times": {"this_property": ["HSE06 single point with band energies (48 atoms, 18 k-points, bands at 8 k-points): 45 s on 32 vCPUs (Intel Xeon).", "r²SCAN single point, 2 runs (48 atoms): 13 s (18 k-points) and 38 s (96 k-points) on 16 vCPUs (Intel Xeon).", "r²SCAN single point with band energies, 3 runs (48 atoms, 18 k-points): from 10 s (bands at 15 k-points) to 28 s (bands at 94 k-points) on 16 vCPUs (Intel Xeon), summing to 60 s.", "r²SCAN+SOC single point with band energies (48 atoms, 18 k-points, with a search for the band edges over many further k-points): 69 s on 16 vCPUs (Intel Xeon).", "Together these used 72 vCPU-minutes.", "Of these, the runs added for a study of the band edges with spin–orbit coupling (methods run: r²SCAN, r²SCAN+SOC) used 48 vCPU-minutes.", "A calculation may also rest on runs that weren't added for it."]}}